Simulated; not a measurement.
{"formula": "NaTl2InI4", "space_group": "P2/m", "property": "band gap", "method": {"name": "HSE06, without phonons or spin–orbit coupling, but for the values that name the coupling", "program": "dft", "known_error": "In our tests on ten halides of Tl or Pb, HSE06 without spin–orbit coupling missed the measured gap by 0.3 eV on average, either way."}, "notes": ["The change that spin–orbit coupling makes to the gap is from HSE06 made self-consistent with it.", "In our tests on five halides of Tl or Pb, HSE06's gap with the coupling was 0.4 to 1.0 eV narrower than the measured one.", "Coordinates of k are in the reciprocal axes of the conventional cell."], "structure": {"cell": {"a": 8.367, "b": 4.775, "c": 8.374, "beta": 108.99}, "sites": [["Na", "1a", 0, 0, 0], ["Tl", "1f", 0, 0.5, 0.5], ["Tl", "1g", 0.5, 0, 0.5], ["In", "1e", 0.5, 0.5, 0], ["I", "2m", 0.2425, 0, 0.7619], ["I", "2n", 0.2333, 0.5, 0.2312]], "relaxed_in": "r²SCAN+rVV10", "starting_structure": "a calculated one from the Alexandria database"}, "values": {"band_gap_eV": 1.92, "gap_type": "indirect", "valence_top_at": "Γ", "conduction_bottom_at": "zone-boundary point k = (0.5, 0.5, −0.5)", "least_direct_gap_eV": 1.99, "least_direct_gap_at": "Γ", "band_gap_with_spin_orbit_eV": 1.7, "least_direct_gap_with_spin_orbit_eV": 1.77}, "ground_state": {"method": "r²SCAN+rVV10", "program": "dft", "energy_above_hull_meV_per_atom": 36, "band_gap_eV": 1.62, "band_gap_with_spin_orbit_eV": 1.4, "magnetic_order": "none"}, "run_times": {"this_property": ["HSE06 single point with band energies, 2 runs (8 atoms): 10 s (12 k-points, bands at 1 k-point) and 29 s (45 k-points, bands at 3 k-points) on 16 vCPUs (Intel Xeon).", "HSE06+SOC single point with band energies (8 atoms, 12 k-points, bands at 1 k-point): 95 s on 16 vCPUs (Intel Xeon).", "Together these used 36 vCPU-minutes."]}}